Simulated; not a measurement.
{"formula": "Sr3Cu3Si", "space_group": "C2/m", "property": "relaxed structure and formation energy", "method": {"name": "r²SCAN", "program": "dft", "known_error": "On alloys and other crystals with few anions or none in our tests, it missed measured formation enthalpies by 0.05 eV per atom and volumes by 1.5% on average. Its competing phases and elements may have used any of our builds. Put on one zero, their energies agreed within 0.13 meV per atom in nine of ten, but about one magnetic run in fifty ended in another state."}, "notes": ["A learned potential took the relaxation's first steps, and DFT finished it. No distortion of lower symmetry was looked for, except any that an order of spins or orbitals brings, so the crystal may be unstable against one.", "The hull is built from a list of measured and predicted phases of these elements, in the same method. Most of those were relaxed by a learned potential and then loosely by DFT, which in a few left the potential's cell as it was.", "In our tests the cohesive energies of 22 transition metals missed by 0.4 eV per atom on average, and a compound carries its elements' errors in proportion.", "The states at the Fermi level are averaged over about 0.1 eV.", "A label such as Sr1 counts that element's sites, in the structure's order.", "The formation energy is relative to fcc Sr (ferromagnetic in r²SCAN, unlike the real metal; the moments lower that metal by about 8 meV per Sr atom), fcc Cu and diamond Si.", "Our list of phases has no other structure of this formula, so none was compared."], "values": {"formation_energy_eV_per_atom": -0.162, "energy_above_hull_meV_per_atom": 72, "cohesive_energy_eV_per_atom": 3.27, "band_gap_eV": 0.0, "states_at_fermi_level_per_eV_per_atom": 0.46, "unenhanced_sommerfeld_coefficient_mJ_per_K2_per_mol_of_atoms": 1.09, "density_g_per_cm3": 4.47, "volume_Å3_per_atom": 25.56, "magnetic_order": "none", "dimensions_of_bonding": 3, "is_polar": false, "nearest_neighbours_Å": {"Cu–Si": 2.4, "Cu–Cu": 2.51, "Sr–Cu": 2.99}, "neighbours": {"Sr1": "5 Cu (1 at 2.99, 2 at 3.22 and 2 at 3.30 Å), 4 Si (1 at 3.32, 2 at 3.36 and 1 at 3.56 Å) and 3 Sr (1 at 3.68 and 2 at 3.94 Å)", "Sr2": "7 Cu (6 at 3.07 to 3.29 and 1 at 3.70 Å)", "Sr3": "6 Cu at 3.07 to 3.70 Å, 2 Si at 3.18 Å and 6 Sr at 3.94 to 4.07 Å", "Cu1": "3 Si (2 at 2.40 and 1 at 2.41 Å), 2 Cu at 2.72 Å and 4 Sr (1 at 2.99, 2 at 3.30 and 1 at 3.38 Å)", "Cu2": "2 Cu at 2.51 and 2.55 Å (126° apart) and 7 Sr (6 at 3.07 to 3.26 and 1 at 3.70 Å)", "Cu3": "1 Si at 2.52 Å, 1 Cu at 2.55 Å (Si–Cu–Cu 121°) and 7 Sr (6 at 3.07 to 3.29 and 1 at 3.70 Å)", "Si": "4 Cu (2 at 2.40, 1 at 2.41 and 1 at 2.52 Å) and 5 Sr (2 at 3.18, 1 at 3.32 and 2 at 3.36 Å) [1 more Sr at 3.56 Å]"}, "shortest_distances_of_other_pairs_Å": {"Si–Si": 3.97}, "lowest_mixture_of_other_formulas": [{"formula": "SrCu3", "space_group": "R-3m", "share_of_atoms": 0.571, "formation_energy_eV_per_atom": -0.062, "structure_is_from": "OQMD"}, {"formula": "Sr2Si", "space_group": "Pnma", "share_of_atoms": 0.429, "formation_energy_eV_per_atom": -0.463, "structure_is_from": "the Materials Project"}], "energy_above_that_mixture_meV_per_atom": 72}, "structure": {"cell": {"a": 11.826, "b": 4.261, "c": 15.15, "beta": 110.39}, "sites": [["Sr", "4i", 0.0237, 0, 0.3863], ["Sr", "4i", 0.1022, 0, 0.9203], ["Sr", "4i", 0.2451, 0, 0.2323], ["Cu", "4i", 0.293, 0, 0.4654], ["Cu", "4i", 0.4155, 0, 0.9217], ["Cu", "4i", 0.4388, 0, 0.7609], ["Si", "4i", 0.2558, 0, 0.6119]], "relaxed_in": "r²SCAN", "before_relaxation": {"source": "a calculated one from the Alexandria database", "space_group": "C2/m", "cell": {"a": 11.768, "b": 4.309, "c": 15.202, "beta": 110.22}, "sites": [["Sr", "4i", 0.0236, 0, 0.3864], ["Sr", "4i", 0.1032, 0, 0.9205], ["Sr", "4i", 0.2462, 0, 0.2333], ["Cu", "4i", 0.2971, 0, 0.4649], ["Cu", "4i", 0.4114, 0, 0.9219], ["Cu", "4i", 0.4414, 0, 0.7607], ["Si", "4i", 0.2561, 0, 0.612]]}}, "notes_on_the_results": {"notes": ["No lower state came from starting with parallel spins."]}, "run_times": {"relaxation_and_ground_state": ["The learned potential PET-MAD, first guess at the structure, which DFT may not use (14 atoms): 14 s on 4 vCPUs (AMD EPYC).", "r²SCAN single point, 2 runs (14 atoms): 22 s (108 k-points, light settings) and 57 s (36 k-points, spin-polarised) on 4 vCPUs (Intel Xeon).", "r²SCAN single point, 3 runs (14 atoms): from 20 s (108 k-points, spin-polarised, light settings) to 23 s (288 k-points) on 16 vCPUs (Intel Xeon), summing to 66 s.", "r²SCAN relaxation, 2 runs (14 atoms): 20 s (288 k-points, 5 steps) and 35 s (120 k-points, 6 steps) on 16 vCPUs.", "r²SCAN single point with band energies (14 atoms, 144 k-points, bands at 232 k-points): 25 s on 16 vCPUs (AMD EPYC).", "Together these used 45 vCPU-minutes."]}}